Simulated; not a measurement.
{"formula": "Ba2PtZn", "space_group": "Amm2", "property": "orbital make-up of the electronic states", "method": {"name": "r²SCAN, with Löwdin's projections of the states", "program": "our DFT code", "known_error": "In our tests on 61 crystals, our DFT code and VASP agreed within 0.05 eV on a centre and 1 point on a share nine times in ten, but another choice of orbitals often changes a share by 10 to 60% of itself, and typically moves a centre by 0.1 eV, or by 0.3 for an early metal's d and 0.7 for a metal's p."}, "notes": ["Our DFT code projects the states on free atoms' orbitals, made orthogonal by Löwdin's method, and our own script averages over energy, so counts and shares are approximate.", "A shell's centre is the mean energy of the middle 80% of its filled states, over all its element's atoms, and its marks are the means around their 10% and 90% points. Its count includes its share of the bonds, so a formally empty shell has one too.", "In our tests against measurement (in arXiv:1505.05245 and arXiv:2007.11150), r²SCAN put the d states of Zn and Cd 1.6 to 3.2 eV too high.", "Energies are from the Fermi level, and states are counted down to −12 eV, or −17 for Ba 5p and Zn 3d. A shell may have gaps between its marks, so its centre is a mean and needn't be a level. Weight in a distant band can pull a mark far out, and the centre too.", "Densities of states are of both spins, and are converged to about 5%, except beside narrow peaks and in dips. Those at the Fermi level are averaged over about 0.1 eV, so beside a steep edge they take in its tail.", "The rest of the states lies in shells that aren't named, such as most elements' outer s, or in no orbital, as between the atoms. Most metals' empty p shells aren't projected on, so their neighbours' counts and shares take in part of that weight.", "The empty d shell of Ba is projected on for the shares, and not for the counts.", "The d shell of Ba is wide enough to take in part of the neighbours' states, so its weight at the Fermi level can be too high.", "These states are calculated without spin–orbit coupling, which would split Ba 5p and Pt 5d."], "values": {"filled_shells": {"Ba 5p": {"electrons_per_atom": 6.0, "centre_eV": -14.24, "lower_mark_eV": -14.5, "upper_mark_eV": -14.0}, "Pt 5d": {"electrons_per_atom": 9.5, "centre_eV": -2.87, "lower_mark_eV": -3.5, "upper_mark_eV": -2.3}, "Zn 3d": {"electrons_per_atom": 10.0, "centre_eV": -7.39, "lower_mark_eV": -7.5, "upper_mark_eV": -7.3}}, "states_at_the_fermi_level_per_eV_per_atom": 0.67, "mean_states_per_eV_per_atom_in_ranges_from_the_fermi_level": {"−1.5 to 0 eV": 0.34, "−0.3 to 0 eV": 0.67, "0 to 0.3 eV": 0.79, "0 to 1.5 eV": 1.12}, "shares_at_the_fermi_level_percent": {"Ba 5d": 63, "Pt 5d": 4, "the rest": 32}, "states_at_the_fermi_level_per_eV_per_atom_of_its_element": {"Ba 5d": 0.85, "Pt 5d": 0.12, "Zn 3d": 0.008}}, "structure": {"cell": {"a": 4.572, "b": 4.652, "c": 12.389}, "sites": [["Ba", "2a", 0, 0, 0], ["Ba", "2b", 0.5, 0, 0.2762], ["Pt", "2a", 0, 0, 0.6854], ["Zn", "2b", 0.5, 0, 0.5863]], "relaxed_in": "r²SCAN", "starting_structure": "a calculated one from the Alexandria database"}, "ground_state": {"method": "r²SCAN", "program": "our DFT code", "energy_above_hull_meV_per_atom": 43, "magnetic_order": "none"}, "notes_on_the_results": {"notes": ["Within 1.5 eV of the Fermi level the density of states, per eV and atom and averaged over about 0.1 eV, is highest (1.78) at +0.95 eV. Within 1.5 eV of the Fermi level it is lowest (0.017) at −1.30 eV.", "The remaining notes are on the crystal's structure and ground state.", "The crystal lies 43 meV per atom above another structure of this formula, one from Alexandria in space group R3m."]}, "run_times": {"this_property": ["Our DFT code, r²SCAN single point with density of states, 2 runs (4 atoms, 8×8×8 k-mesh, 3,150-point k-mesh for the density of states): 19 to 28 s each on 16 vCPUs (AMD EPYC).", "Of these, the runs added for the analysis of the shells (methods run: r²SCAN) used 5.1 vCPU-minutes.", "Of these, the runs added for the analysis of the Fermi level (methods run: r²SCAN) used 7.5 vCPU-minutes.", "A calculation may also rest on runs that weren't added for it."]}}